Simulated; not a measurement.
{"formula": "NaYZnCl6", "space_group": "P-31c", "property": "spin–orbit splittings at the band edges", "method": {"name": "r²SCAN with spin–orbit coupling", "program": "dft", "known_error": "In our tests on 11 semiconductors with no atom heavier than tellurium, r²SCAN's split-off energies were typically 5% under the measured ones (in Carrier and Wei, arXiv:cond-mat/0403409), while its gaps are usually too narrow, and its spin splittings have had only one test against measurement (Sakano et al., arXiv:1205.3005)."}, "notes": ["The bands, and so the gap, were made self-consistent with spin–orbit coupling, with no atom moved.", "The crystal has an inversion, which with time reversal keeps every level twofold, so no band's spins are split.", "The remaining notes are on the crystal's structure and ground state.", "The gap of a halide in r²SCAN+rVV10 is typically 25 to 35% too narrow, by our tests."], "caution": "Some of these results are doubtful; see the notes after them.", "values": {"r²SCAN_gap_without_the_coupling_eV": 5.03, "r²SCAN_gap_with_the_coupling_eV": 5.01, "valence_top_at": "Γ", "conduction_bottom_at": "Γ", "valence_spin_splitting_meV": 0, "valence_spin_splitting_coefficient_α_eV_Å": 0, "conduction_spin_splitting_meV": 0, "conduction_spin_splitting_coefficient_α_eV_Å": 0}, "structure": {"cell": {"a": 6.517, "c": 12.044}, "sites": [["Na", "2b", 0, 0, 0], ["Y", "2c", "1/3", "2/3", 0.25], ["Zn", "2d", "2/3", "1/3", 0.25], ["Cl", "12i", 0.0204, 0.3643, 0.6308]], "relaxed_in": "r²SCAN+rVV10", "starting_structure": "a calculated one from the Alexandria database"}, "ground_state": {"method": "r²SCAN+rVV10", "program": "dft", "energy_above_hull_meV_per_atom": 22, "magnetic_order": "none"}, "notes_on_the_results": {"notes": ["Without the coupling, the valence edge at Γ has three levels within 49 meV. With it, the second pair of levels there lies 38 meV lower than the first, and the third 83 meV lower. The closest fit to one threefold level has a split-off energy of 54 meV. That doesn't count as a value, since without the coupling another level lies only 44 meV beyond them, and may be among those pairs.", "Without the coupling, the conduction edge isn't a threefold level that lies clear of the other bands, so it gets no split-off energy."]}, "run_times": {"this_property": ["r²SCAN single point, 2 runs (18 atoms): 7 s (32 k-points) and 21 s (108 k-points) on 4 vCPUs (Intel Xeon).", "r²SCAN single point with band energies (18 atoms, 32 k-points, bands at 31 k-points): 4 s on 16 vCPUs (AMD EPYC).", "r²SCAN single point with band energies (18 atoms, 32 k-points, bands at 22 k-points): 26 s on 4 vCPUs (Intel Xeon).", "r²SCAN+SOC single point with band energies (18 atoms, 32 k-points, with a search for the band edges over many further k-points): 21 s on 16 vCPUs (Intel Xeon).", "Together these used 10 vCPU-minutes."]}}